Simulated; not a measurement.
{"step": "Me-amd* + NH3* → HMe-amd* + NH2*", "abbreviations": {"HMe-amd": "N,N'-dimethylacetamidine, C4H10N2", "Me-amd": "N,N'-dimethylacetamidinate, C4H9N2"}, "face": "Rh(111)", "about": "Part of a network of reactions for the thermal atomic layer deposition of Rh on itself. The slab was cut from the crystal at rev-vdW-DF2's lattice (a = 3.811 Å), and is 6.6 Å thick, with its lowest 50% of atoms held. In rev-vdW-DF2's tests of this slab with Cl, CO and an adatom, a finer k-mesh than the energies' moved an energy of adsorption by up to 0.01 eV (0.6%), a wider cell (where the site was the same) by 0.04 eV (2.1%), and more held layers by 0.06 eV (3.0%), where the percentages are of those energies' mean size. The clean slab has no moment in rev-vdW-DF2, but r²SCAN+rVV10 has a magnetic state that is 3 meV an atom lower, which isn't used.", "method": "Plane-wave PAW DFT in our DFT code. rev-vdW-DF2 made the structures and vibrations, from starts that learned potentials proposed, and r²SCAN+rVV10, optB88-vdW and RPBE are single points on those structures. optB88-vdW is close kin to rev-vdW-DF2, so their agreement shows little, and RPBE has no dispersion, so it binds large fragments too weakly. A star marks what is adsorbed. Each fragment is alone in its cell on a clean face, where a film that grows is crowded and rough. Energies are electronic, with no zero-point energy unless they say so. The slab is Rh64, with its lowest 32 atoms held, in a cell of 1.01 nm² by 25 Å, with a dipole correction. Its k-mesh is 2×2 shifted for structures and 3×3 shifted for energies, which are extrapolated from a Gaussian smearing of 0.2 eV. Each energy had a search for lower electronic states. rev-vdW-DF2's also tested for a magnet, and the other methods have spin only where it found one. Wavenumbers are with the slab held still, so by the reduced mass the stretch of a bond to one of its atoms is too low, by up to about half where that atom is much the lighter. Reactants and products are each at their lowest found, and apart, from runs that aren't among those timed here. Atoms count as bonded within 1.22 times the sum of their covalent radii plus 0.1 Å, and hollows of different stacking aren't told apart.", "search": "The learned potential PET-MAD began 18 scans and 40 guesses with the bonds half made, and refined the lowest, which it also tried at 24 other places. Another learned potential climbed from 32 copies of the lowest tops. DFT tried 2 of the lowest paths, and a lower one may exist. Moves between sites and conformers are taken to be faster than the step. One calculator jumped between all these structures, which is the likely cause of any warning on its trajectory's energy.", "known_errors": ["Against 15 barriers of small molecules on Ru, Rh, Ir and NiAl, derived from measurements (three are those of functionals that match molecular beams, one of them RPBE), the mean absolute error was 0.41 eV (46% of the mean size) in rev-vdW-DF2, 0.50 (55%) in r²SCAN+rVV10, 0.35 (39%) in optB88-vdW and 0.16 (18%) in RPBE. On average rev-vdW-DF2 put the 7 from the gas 0.56 eV (77%) too low, the 5 splittings on the surface 0.29 eV (31%) too low and the 3 recombinations 0.28 eV (22%) too high. In rev-vdW-DF2, 29 differences between them of over 0.2 eV (0.87 on average) were 58% off, and 86% had the right sign. So rev-vdW-DF2 missed our pass mark (0.2 eV and 25%, with differences under 50% off and 85% right in sign). RPBE met it. Trends between faces are barely tested. No measured case had a halogen, a precursor or a large ligand, or was on Mo or a silicide.", "A random 162 steps were searched again on PET-MAD alone, about three times as hard and from another seed. In rev-vdW-DF2 its top was over 0.1 eV lower (about 14% of a typical barrier) in 24, and that much higher in 11. Only 10 of the lower ones were converged saddles that lead to the products, and those were at most 0.5 eV lower.", "As a test of the program alone, VASP made r²SCAN+rVV10 single points on the same structures for 1099 steps of smaller fragments without spin. Its barriers differed from our DFT code's by a mean 0.004 eV (0.6% of their mean size), and by at most 0.03."], "outcome": "The top is a saddle that was converged on DFT's forces, with a negative curvature along its mode. DFT relaxations from its two sides gave the structures before and after it. Those could stop at 0.05 eV/Å, so either may be a shelf and no true minimum.", "top_above_the_reactants_eV": {"rev-vdW-DF2": 0.68, "r²SCAN+rVV10": 0.7, "optB88-vdW": 0.74, "RPBE": 1.14, "range": "0.46 eV, 56% of their mean size (0.06 eV without RPBE)"}, "reaction_energy_eV": {"rev-vdW-DF2": 0.18, "r²SCAN+rVV10": 0.12, "optB88-vdW": 0.26, "RPBE": 0.65, "range": "0.53 eV, 175% of their mean size (0.14 eV without RPBE)", "signs": "agree"}, "rates": {"about": "By transition-state theory, at kT/h over the highest in free energy of the top and the two sides, with no tunnelling, diffusion or count of equivalent paths. Where two fragments meet, a constant is per site, and is to be multiplied by both coverages. The adsorbate's atoms vibrate harmonically on a rigid slab, with imaginary modes and those under 50 cm⁻¹ raised to that, which understates the entropy of what is loosely bound.", "°C": [200, 300, 400], "forward": {"rev-vdW-DF2_zero_point_change_to_the_top_eV": -0.14, "rev-vdW-DF2_prefactor_over_the_top_at_300_°C_per_s": "2.1e+10", "log10_rate_constant_per_s": {"rev-vdW-DF2": [4.6, 5.6, 6.3], "r²SCAN+rVV10": [4.5, 5.5, 6.2], "optB88-vdW": [4.0, 5.1, 5.8], "RPBE": [-0.3, 1.6, 2.8], "range": [4.9, 4.0, 3.5], "range_without_RPBE": [0.6, 0.5, 0.5]}}, "backward": {"rev-vdW-DF2_zero_point_change_to_the_top_eV": -0.15, "rev-vdW-DF2_prefactor_over_the_top_at_300_°C_per_s": "9.1e+12", "log10_rate_constant_per_s": {"rev-vdW-DF2": [9.1, 9.8, 10.3], "r²SCAN+rVV10": [8.4, 9.2, 9.8], "optB88-vdW": [9.3, 10.0, 10.5], "RPBE": [9.2, 9.9, 10.4], "range": [0.9, 0.8, 0.7], "range_without_RPBE": [0.9, 0.8, 0.7]}}}, "in_rev-vdW-DF2": {"apart": {"Me-amd*": "N to 1 Rh (×2)", "NH3*": "N to 1 Rh", "HMe-amd*": "N to 2 Rh; C to 1 Rh; N to 1 Rh", "NH2*": "N to 2 Rh"}, "along_the_path": {"before": {"eV_against_the_top_on_the_structures_mesh": -0.38, "parting_N16–H17_Å": 1.04, "forming_N11–H17_Å": 2.0, "bonded": "N to 2 Rh; C to 1 Rh; N to 1 Rh (×2)"}, "top": {"eV_against_the_top_on_the_structures_mesh": 0.0, "parting_N16–H17_Å": 1.42, "forming_N11–H17_Å": 1.21, "bonded": "N to 2 Rh; C to 1 Rh; N to 1 Rh (×2)"}, "after": {"eV_against_the_top_on_the_structures_mesh": -0.04, "parting_N16–H17_Å": 1.75, "forming_N11–H17_Å": 1.08, "bonded": "N to 2 Rh; C to 1 Rh; N to 1 Rh (×2)"}}, "at_the_top": {"bonds_to_the_slab_Å": {"N5–Rh(s)": [2.05, 2.15], "C6–Rh(s)": [2.08], "N11–Rh(s)": [2.14], "N16–Rh(s)": [2.07]}, "own_bonds_Å": {"C1–N5": 1.47, "N5–C6": 1.46, "C6–C7": 1.52, "C6–N11": 1.47, "N11–C12": 1.47, "N11–H17": 1.21}, "bader_charge_e": -0.44, "bader_charges_e": {"C1": 0.31, "N5": -0.9, "C6": 0.52, "C7": 0.02, "N11": -0.97, "C12": 0.31, "N16": -1.02}, "work_function_eV": {"clean": 5.43, "with_it": 4.03}, "d_band_centre_of_the_bonded_atoms_when_clean_eV": -1.77, "largest_move_of_a_slab_atom_Å": 0.18, "wavenumbers_cm-1": "894i 109 119 128 152 169 207 227 254 260 278 312 327 334 358 414 434 501 522 624 652 746 755 798 848 990 1010 1037 1064 1067 1085 1121 1128 1177 1339 1353 1373 1387 1404 1411 1416 1425 1433 1439 1488 1614 2891 2895 2899 2958 2962 2981 2993 3012 3031 3319 3411", "structure_Å": "C1 0.00 0.00 2.83; H2 0.35 0.87 3.42; H3 0.87 -0.58 2.49; H4 -0.62 -0.64 3.48; N5 -0.77 0.46 1.67; C6 -1.86 1.39 1.95; C7 -2.83 0.91 3.02; H8 -3.09 -0.14 2.82; H9 -2.38 0.97 4.03; H10 -3.75 1.50 3.02; N11 -1.37 2.76 2.08; C12 -2.10 3.64 3.00; H13 -3.16 3.74 2.70; H14 -1.65 4.64 2.96; H15 -2.06 3.26 4.03; N16 1.16 3.40 2.16; H17 -0.18 2.94 2.24; H18 1.89 2.77 2.53; H19 1.31 4.31 2.60; Rh(s) -1.27 -1.00 0.17; Rh(s) 0.13 1.21 -0.01; Rh(s) -2.69 1.28 0.04; Rh(s) -1.33 3.57 0.09; Rh(s) 1.42 3.60 0.12"}}, "run_times": ["a search for a fragment's poses with the learned potential PET-MAD (79 atoms): 257 s on 16 vCPUs (AMD EPYC).", "a search for a step's saddles with the learned potential PET-MAD (83 atoms): 1,422 s on 16 vCPUs (AMD EPYC).", "rev-vdW-DF2 search for a saddle and its ends in our DFT code, with the learned potential PET-MAD choosing the steps (83 atoms): 433 s on 16 vCPUs (AMD EPYC).", "rev-vdW-DF2 relaxation of a slab in our DFT code (64 atoms): 27 s on 16 vCPUs (AMD EPYC).", "rev-vdW-DF2 single point on a slab in our DFT code, with a search for lower electronic states, 3 runs (64 to 83 atoms): 18 to 265 s each on 16 vCPUs (AMD EPYC).", "r²SCAN+rVV10 single point on a slab in our DFT code, with a search for lower electronic states, 2 runs (64 to 83 atoms): 101 to 138 s each on 16 vCPUs (AMD EPYC).", "optB88-vdW single point on a slab in our DFT code, with a search for lower electronic states, 2 runs (64 to 83 atoms): 40 to 53 s each on 16 vCPUs (AMD EPYC).", "RPBE single point on a slab in our DFT code, with a search for lower electronic states, 2 runs (64 to 83 atoms): 29 to 53 s each on 16 vCPUs (AMD EPYC).", "searches for saddles and their ends with a learned potential, and not DFT (83 atoms): 16 s on one shared H100.", "rev-vdW-DF2 force constants of an adsorbate by finite differences in our DFT code, 4 runs (83 atoms): 312 to 403 s each on 16 vCPUs (AMD EPYC)."]}